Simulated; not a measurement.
{"formula": "CsK2LaV2O8", "space_group": "P2_1/m", "property": "relaxed structure and formation energy", "method": {"name": "r²SCAN", "program": "dft", "known_error": "On oxides and halides in our tests, it missed measured formation enthalpies by 0.07 eV per atom and volumes by 1% on average. Its competing phases and elements may have used any of our builds. Put on one zero, their energies agreed within 0.13 meV per atom in nine of ten, but about one magnetic run in fifty ended in another state."}, "notes": ["A learned potential took the relaxation's first steps, and DFT finished it. No distortion of lower symmetry was looked for, except any that an order of spins or orbitals brings, so the crystal may be unstable against one.", "The hull is built from a list of measured and predicted phases of these elements, in the same method. Most of those were relaxed by a learned potential and then loosely by DFT, which in a few left the potential's cell as it was.", "In our tests the cohesive energies of 22 transition metals missed by 0.4 eV per atom on average, and a compound carries its elements' errors in proportion.", "A label such as K1 counts that element's sites, in the structure's order.", "Our list of phases has no other structure of this formula, so none was compared.", "The relaxed crystal is itself among the listed phases, one from the Materials Project.", "In a chromate or an alkali metal's vanadate, the gap in r²SCAN can be too wide, as four were by 15 to 23% in our tests."], "values": {"formation_energy_eV_per_atom": -2.802, "energy_above_hull_meV_per_atom": 0, "cohesive_energy_eV_per_atom": 5.54, "band_gap_eV": 4.14, "gap_is_direct": false, "least_direct_gap_eV": 4.16, "density_g_per_cm3": 4.05, "volume_Å3_per_atom": 16.96, "magnetic_order": "none", "dimensions_of_bonding": 3, "is_polar": false, "nearest_neighbours_Å": {"V–O": 1.68, "La–O": 2.42, "K–O": 2.76, "Cs–O": 2.81}, "neighbours": {"Cs": "11 O at 2.81 to 3.38 Å", "K1": "10 O at 2.76 to 3.32 Å", "K2": "9 O at 2.76 to 3.20 Å", "La": "7 O at 2.42 to 2.61 Å [2 more O at 3.46 Å]", "V1 and V2": "4 O at 1.68 to 1.73 Å [VO₄ tetrahedron, angles 103 to 112°]", "O1": "1 V at 1.68 Å, 4 K (1 at 2.76, 1 at 2.78 and 2 at 3.20 Å) and 1 Cs at 3.26 Å", "O2": "1 V at 1.71 Å, 1 La at 2.51 Å and 4 K (1 at 2.76, 2 at 3.01 and 1 at 3.32 Å)", "O3": "1 V at 1.68 Å, 1 La at 2.59 Å and 1 Cs at 2.81 Å", "O4": "1 V at 1.72 Å, 1 La at 2.61 Å, 1 K at 2.84 Å and 3 Cs (2 at 3.12 and 1 at 3.25 Å)", "O5": "1 V at 1.72 Å, 1 La at 2.47 Å, 2 K at 2.92 and 3.06 Å and 2 Cs at 3.23 and 3.36 Å", "O6": "1 V at 1.73 Å, 1 La at 2.42 Å, 3 K (1 at 2.91, 1 at 3.07 and 1 at 3.23 Å) and 1 Cs at 3.38 Å"}, "shortest_distances_of_other_pairs_Å": {"La–V": 3.29, "K–V": 3.38, "Cs–V": 3.42, "K–K": 3.66, "Cs–K": 3.81, "K–La": 3.96}, "lowest_mixture_of_other_formulas": [{"formula": "K3LaV2O8", "space_group": "P2_1/m", "share_of_atoms": 0.667, "formation_energy_eV_per_atom": -2.806, "structure_is_by_analogy": true}, {"formula": "Cs3LaV2O8", "space_group": "P-3m1", "share_of_atoms": 0.333, "formation_energy_eV_per_atom": -2.776, "structure_is_from": "Alexandria"}], "energy_above_that_mixture_meV_per_atom": -6}, "structure": {"cell": {"a": 7.834, "b": 6.02, "c": 10.074, "beta": 91.5}, "sites": [["Cs", "2e", 0.1199, 0.25, 0.4058], ["K", "2e", 0.6932, 0.25, 0.0833], ["K", "2e", 0.994, 0.25, 0.8114], ["La", "2e", 0.4949, 0.25, 0.7119], ["V", "2e", 0.2598, 0.25, 0.0805], ["V", "2e", 0.685, 0.25, 0.4246], ["O", "2e", 0.0453, 0.25, 0.0858], ["O", "2e", 0.3214, 0.25, 0.9184], ["O", "2e", 0.4748, 0.25, 0.4551], ["O", "2e", 0.7779, 0.25, 0.5808], ["O", "4f", 0.2614, 0.5173, 0.6643], ["O", "4f", 0.3386, 0.014, 0.1582]], "relaxed_in": "r²SCAN", "before_relaxation": {"source": "a calculated one from the Materials Project", "space_group": "P2_1/m", "cell": {"a": 7.965, "b": 6.096, "c": 10.203, "beta": 91.14}, "sites": [["Cs", "2e", 0.1253, 0.25, 0.4092], ["K", "2e", 0.6957, 0.25, 0.0809], ["K", "2e", 0.9964, 0.25, 0.8097], ["La", "2e", 0.4943, 0.25, 0.7115], ["V", "2e", 0.2652, 0.25, 0.0838], ["V", "2e", 0.6864, 0.25, 0.4221], ["O", "2e", 0.0498, 0.25, 0.0902], ["O", "2e", 0.3272, 0.25, 0.9206], ["O", "2e", 0.4755, 0.25, 0.4542], ["O", "2e", 0.7772, 0.25, 0.5796], ["O", "4f", 0.2609, 0.5138, 0.6664], ["O", "4f", 0.3426, 0.012, 0.1623]]}}, "notes_on_the_results": {"notes": ["Through its 7 O, La shares an edge with 1 V, and corners with 5 V. Through its 4 O, V1 shares corners with 3 La. Through its 4 O, V2 shares an edge with 1 La, and corners with 2 La. That count leaves out Cs and K.", "The formation energy is relative to bcc Cs, bcc K, double hcp La, bcc V and O₂ molecules.", "No moments survive from a start with parallel spins.", "The band gap is indirect, from Γ to a point near k = (0.04, 0.1, −0.5). The least direct gap lies at Γ. Here k is in the reciprocal axes of the conventional cell."]}, "run_times": {"relaxation_and_ground_state": ["The learned potential PET-OMat, first guess at the structure, which DFT may not use (28 atoms): 10 s on 4 vCPUs (AMD EPYC).", "r²SCAN single point, 2 runs (28 atoms): 12 s (24 k-points, spin-polarised) and 17 s (72 k-points) on 16 vCPUs (AMD EPYC).", "r²SCAN relaxation (28 atoms, 24 k-points, 6 steps): 9 s on 16 vCPUs (AMD EPYC).", "r²SCAN single point with band energies (28 atoms, 24 k-points, bands at 73 k-points): 3 s on one H100 GPU.", "r²SCAN single point with band energies (28 atoms, 24 k-points, bands at 45 k-points): 35 s on 4 vCPUs (Intel Xeon 6975P-C).", "Together these used 13 vCPU-minutes and 3 s of an H100."]}}